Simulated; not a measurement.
{"formula": "SiC", "space_group": "F-43m", "property": "point defect", "of": {"defect": "Sn on Si's site"}, "method": {"name": "HSE06 supercell at one k-point, with the atoms relaxed from where r²SCAN left them after a search in PBEsol, and corrected for its size, with r²SCAN's changes of energy in a larger supercell of 144 atoms", "program": "VASP 6.6.1, with our DFT code for the band gap and the permittivities, and pydefect 0.10.1 for the correction", "known_error": "This sort of defect wasn't checked systematically, but donors' levels deeper than 0.1 eV were 0.3 eV from measured ones on average, and anion vacancies' 0.5 eV; those tests had no larger supercell and no relaxation in the hybrid. This method failed a later check on impurities of many sorts, though it would have passed without the cases in Ge. It missed 11 of 52 measured levels, and we allowed at most a fifth. With each missed one put at a band edge, it was off by 17% of the gap on average, and a guess of mid-gap by 24%. That leaves out 54 more, which it hadn't settled or hadn't been run for. Of the 33 in hosts other than Ge it missed 2, and was off by 9%, against that guess's 24%."}, "notes": ["An electron that might trap itself beside it wasn't sought. Only the nearest neighbours are listed, so longer bonds may be left out.", "The remaining notes are on the crystal's structure and ground state.", "The gap in r²SCAN is typically 20 to 30% too narrow, by our tests."], "structure": {"cell": {"a": 4.356}, "sites": [["Si", "4a", 0, 0, 0], ["C", "4c", 0.25, 0.25, 0.25]], "relaxed_in": "r²SCAN", "starting_structure": "a measured one from the Crystallography Open Database"}, "values": {"host_band_gap_eV": 2.23, "stable_charges": [0], "transition_levels": []}, "ground_state": {"method": "r²SCAN", "program": "our DFT code", "energy_above_hull_meV_per_atom": 0, "magnetic_order": "none"}, "notes_on_the_results": {"notes": ["Charges from +2 to −2 were calculated, in a supercell of 72 atoms whose images lie 9.7 Å apart. There, at one mean-value k-point, away from Γ, VASP relaxed 14 defect structures with PBEsol, and then, with r²SCAN, the best at each charge that the defect held. A relaxation stops, often at its first step in the second functional, once it is predicted to gain under 4 meV more in the first or 8 meV in the second, and that gain is counted. One that runs out of steps may have up to 50 meV left. The size correction (after Kumagai and Oba) uses a static permittivity of 9.8.", "VASP then relaxed the perfect cell and one of the defect's structures in HSE06, on the same lattice. The perfect cell's atoms hardly moved. The valence-band top is the perfect cell's highest level, moved by r²SCAN's step from its k-point to the true top, and the gap of 2.2 eV is HSE06's by our DFT code.", "With r²SCAN, VASP also relaxed the states that are stable or nearly so in a larger supercell, of 144 atoms whose images lie 12.7 Å apart, and corrected them likewise. That changed their energies by −0.02 eV at 0. HSE06 wasn't run in that cell, and its energies at those charges are given the same changes.", "The defect is neutral at every Fermi level, with no level found in the gap. No positive state was found to be stable in the gap. No negative state was found to be stable in the gap.", "Counting from the valence-band top, the study from r²SCAN's energies, in the same gap, has no level in the gap.", "At a charge of 0, it has 4 C at 2.08 Å, where Si had 4 C at 1.89 Å.", "The defect's own relaxation in HSE06 gained 0.01 eV at 0.", "The functionals r²SCAN, HSE06 and DD-RSH-CAM agree that this defect stays neutral, with no donor or acceptor level. These results aren't independent: each hybrid starts from r²SCAN's structures and spins and tries no other charge, and r²SCAN takes HSE06's band edges.", "Across a series of dopants on Si's site in this crystal, r²SCAN, HSE06 and DD-RSH-CAM mostly agree on the trend of the levels that all three give as values. Among 16 dopants, 63 pairs of those levels have the same charges and lie at least 5% of the gap apart in some functional, and all three put 58 of these pairs in the same order. That leaves out any level that one of them doesn't settle, on which they may agree less. On whether a dopant can turn positive, negative, both or neither anywhere in the gap, they agree for 14 of the 20 whose stable charges all three give."]}, "run_times": {"this_property": ["Our DFT code, r²SCAN single point (2 atoms, 432 k-points): 3 s on 4 vCPUs (AMD EPYC).", "Our DFT code, HSE06 single point with band energies (2 atoms, 432 k-points, bands at 1 k-point): 4 s on 16 vCPUs (AMD EPYC).", "Our DFT code, r²SCAN single point with band energies (2 atoms, 10×10×10 k-mesh, bands at 4 k-points): 3 s on 4 vCPUs (AMD EPYC).", "Our DFT code, r²SCAN DFPT Γ-point phonons, permittivity and Born charges with their ground state (2 atoms, 432 k-points, further k-points of its own for the field's response): 5 s on 4 vCPUs (AMD EPYC).", "pydefect, finite-size charge corrections, 11 runs: 2 to 3 s each on 4 vCPUs (AMD EPYC), summing to 28 s.", "Its runs, timed or not, include those on the perfect crystal, and the semilocal search for the defect's structures."]}}